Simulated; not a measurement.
{"formula": "BaSb2F12", "space_group": "P-1", "property": "quasiparticle band gap", "method": {"name": "G₀W₀ from r²SCAN, without phonons or spin–orbit coupling, but for the values that name the coupling", "program": "dft", "known_error": "In our tests on 11 crystals to which it gave over 7 eV, G₀W₀ from r²SCAN missed the measured band gap by 0.45 eV on average and by up to 0.9, and was too wide in all five oxides and too narrow in three of four fluorides."}, "notes": ["For the gap with spin–orbit coupling, each band edge is moved as the coupling moves it in r²SCAN.", "Excitons absorb light below this gap: in our calculations on halides by 0.1 eV in a network with a narrow gap, as in PbI₂, and by 0.5 to 2.3 eV where the gap is wide or the complexes are separate, as in NaCl, LiF and Cs₂TiBr₆.", "The DFT code gives the quasiparticle levels, and our own scripts extrapolate them in plane waves and k-points and interpolate them onto a denser mesh of k-points.", "Coordinates of k are in the reciprocal axes of the conventional cell."], "caution": "Some of these results are doubtful; see the notes after them.", "values": {"band_gap_eV": 9.89, "gap_type": "direct, or nearly so", "valence_top_at": "Γ", "conduction_bottom_at": "Γ", "least_direct_gap_eV": 9.89, "numerical_error_eV": 0.1, "quasiparticle_weight_at_valence_top": 0.8, "quasiparticle_weight_at_conduction_bottom": 0.87, "gap_between_the_same_states_in_r²SCAN_eV": 5.91, "gap_between_the_same_states_with_bare_exchange_eV": 18.0, "band_gap_with_spin_orbit_eV": 9.89, "least_direct_gap_with_spin_orbit_eV": 9.89}, "structure": {"cell": {"a": 4.916, "b": 4.924, "c": 8.864, "alpha": 101.96, "beta": 91.98, "gamma": 96.94}, "sites": [["Ba", "1a", 0, 0, 0], ["Sb", "2i", 0.4023, 0.3105, 0.7181], ["F", "2i", 0.1253, 0.4637, 0.8501], ["F", "2i", 0.1724, 0.9657, 0.7027], ["F", "2i", 0.2405, 0.4017, 0.547], ["F", "2i", 0.3116, 0.8524, 0.3812], ["F", "2i", 0.3781, 0.336, 0.2176], ["F", "2i", 0.4593, 0.7797, 0.092]], "relaxed_in": "r²SCAN+rVV10", "starting_structure": "a calculated one from the Materials Project"}, "ground_state": {"method": "r²SCAN+rVV10", "program": "dft", "energy_above_hull_meV_per_atom": 0, "band_gap_eV": 5.88, "band_gap_with_spin_orbit_eV": 5.88, "magnetic_order": "none"}, "notes_on_the_results": {"notes": ["G₀W₀ starts from r²SCAN without rVV10, whose gap on this structure is 5.91 eV.", "Other k-points, in another valley or along a flat band, lie so near an edge in energy that whether the gap is direct is too close to tell. Taken at face value, the valence band is about as high at the zone-boundary point k = (0, 0, 0.5) as at Γ.", "On 32 k-points, with the screening and the empty bands cut off at 100 eV, G₀W₀'s gap is an unconverged 9.57 eV. Extrapolating the mesh, from 12 and 32 points, changes that by −0.01 eV. Extrapolating the basis, by runs with harder PAW files and cutoffs of up to 260 eV on a coarser mesh, and by a remainder that is fitted to higher cutoffs in small cells, changes it by +0.32 eV. The numerical error is about ±0.10 eV, mostly from the basis.", "Leaving out phonons usually makes so wide a gap wider than the real one, but G₀W₀ itself can fall short here, and the two errors then partly cancel: against measured gaps with the phonons' narrowing removed, G₀W₀ from r²SCAN was 0.3 eV too narrow in MgO and 0.9 in LiF.", "Spin–orbit coupling changes r²SCAN's gap by under 0.02 eV.", "The remaining notes are on the crystal's structure and ground state.", "The crystal's relaxation began in space group P1 with 15 atoms in the primitive cell, and ended within 0.03 Å of the higher symmetry of space group P-1."]}, "run_times": {"this_property": ["G₀W₀@r²SCAN quasiparticle energies with their ground state, 4 runs (15 atoms): from 14 s (4 k-points, 534 bands, 100 eV screening cutoff) to 45 s (4 k-points, 1,069 bands, 165 eV screening cutoff) on 4 vCPUs (AMD EPYC), summing to 1.9 min.", "G₀W₀@r²SCAN quasiparticle energies with their ground state, 2 runs (15 atoms): 31 s (32 k-points, 534 bands, 100 eV screening cutoff) and 40 s (4 k-points, 2,048 bands, 260 eV screening cutoff) on 16 vCPUs (AMD EPYC).", "r²SCAN+rVV10 single point with band energies (15 atoms, 48 k-points, bands at 16 k-points): 7 s on 16 vCPUs (AMD EPYC).", "r²SCAN single point (15 atoms, 48 k-points): 14 s on 4 vCPUs (AMD EPYC).", "r²SCAN single point (15 atoms, 192 k-points): 14 s on 16 vCPUs (AMD EPYC).", "r²SCAN single point with band energies (15 atoms, 48 k-points, bands at 184 k-points): 17 s on 16 vCPUs (AMD EPYC).", "r²SCAN single point with band energies (15 atoms, 48 k-points, bands at 37 k-points): 22 s on 4 vCPUs (AMD EPYC).", "r²SCAN+SOC single point with band energies (15 atoms, 48 k-points, with a search for the band edges over many further k-points): 17 s on 16 vCPUs (AMD EPYC).", "Together these used 43 vCPU-minutes."]}}